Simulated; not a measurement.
{"guest": "C", "face": "NiSi(111)", "about": "C in place of Si, from the face inwards. That bears on whether it gathers at the face of a growing film of NiSi, or is buried in it. The face was cut from the crystal with a = 5.16, b = 3.36, c = 5.60 Å, with Ni and Si outermost.", "method": "Plane-wave PAW DFT in VASP 6.6.1, with its usual datasets at 450 eV. rev-vdW-DF2 made the structures, from the proposals of the learned potential PET-MAD. RPBE, BEEF-vdW and r²SCAN+rVV10 are single points on those, with all lengths scaled to each one's own lattice. The face is an ideal one, in a small cell with no other defect, and energies are electronic unless they say otherwise. The slab is Ni36Si40, 10.7 Å thick with its lowest 26 atoms held, in a cell of 0.77 nm² by 24.3 Å. Its k-mesh is 2×3 shifted for structures and 4×5 shifted for energies, which are extrapolated from a Gaussian smearing of 0.2 eV, and have a dipole correction. The slab's runs have no spin, and each state was tested for a magnet from one start in rev-vdW-DF2. As the clean slab relaxed, an atom moved by 0.33 Å from the ideal cut. Against rev-vdW-DF2's, lengths are +1.0% in RPBE, +0.5% in BEEF-vdW, -0.8% in r²SCAN+rVV10. The guest is counted from CH4 less 2 H2, in the gas, and the atom that it replaces from solid Si, which needn't be in equilibrium with this compound.", "search": "One Si atom was replaced in each of 4 of its planes. At each site, PET-MAD relaxed 32 starts up to 1.5 Å off the site, and DFT the lowest one or two that stayed within 2.4 Å of it and left the other atoms on theirs. Any structure in which whole planes of the film had slid was set aside, even if lower, since these values are for the unfaulted film. The guest may be lower between the atoms, on top of the face, or where a neighbour has filled the site, none of which is sought here, and nor is any barrier.", "known_errors": ["Our check against measurements, mostly quoted ones, had only lone atoms in pure metals, with no halogen and only two on a lattice site. It added the interstitials' zero-point energies. For the deepest H's energy against the enthalpy of solution in the bulk, in 14 cases (H), rev-vdW-DF2 was off by a mean 0.11 eV (24% of their mean size), and by 21% in the changes between them, which met our mark. The first figure is 42% in RPBE, 52% in BEEF-vdW and 23% in r²SCAN+rVV10. For the face's state against the deepest, beside the enthalpy of segregation, in 15 cases (C, S, Si and H), rev-vdW-DF2 was off by a mean 0.29 eV (23% of their mean size), and by 56% in the changes between them, which missed our mark. The first figure is 25% in RPBE, 25% in BEEF-vdW and 30% in r²SCAN+rVV10. Those on a lattice site were off by 0.70 eV (50%) and 0.75 eV (79%), against measurements that we had marked beforehand as weak.", "In random samples, the differences between a case's states and tops moved by a mean 0.01 eV (1% of their mean size) and at most 0.10 eV, in 174 cases, with two more k-points each way in rev-vdW-DF2. Lone atoms' formation energies then moved by a mean 0.01 eV (1% of their mean size) and at most 0.14 eV, in 171 cases. The Bader charges' grid wasn't tested.", "Our DFT code, a second code with its own datasets, differed on the energies between states and tops by a mean 0.02 eV (1% of their mean size) and at most 0.14 eV, in 122 cases, and in r²SCAN+rVV10 by a mean 0.02 eV (1% of their mean size) and at most 0.15 eV, in 122 cases. It didn't repeat the formation energies.", "On lattice sites, a larger slab moved those differences in rev-vdW-DF2 by a mean 0.11 eV (13% of their mean size) and at most 0.53 eV, in 18 cases, and the formation energies by a mean 0.09 eV (5% of their mean size) and at most 0.59 eV, in 20 cases.", "Between the atoms, a larger slab moved those differences in rev-vdW-DF2 by a mean 0.08 eV (4% of their mean size) and at most 0.37 eV, in 9 cases, and the formation energies by a mean 0.05 eV (4% of their mean size) and at most 0.20 eV, in 9 cases.", "With three times the starts, on the same potential, 1 of 119 states and 1 of 15 tops were new or over 0.05 eV lower."], "sites": [{"site_under_the_outermost_atoms_Å": 0.0, "the_guest_lies": "beside or over the vacancy, rather than in it", "formation_energy_eV": {"rev-vdW-DF2": 3.43, "RPBE": 3.54, "BEEF-vdW": 3.28, "r²SCAN+rVV10": 3.58, "range": "0.30 eV, 9% of their mean size", "signs": "agree"}, "energy_over_that_at_4.9_Å_eV": {"rev-vdW-DF2": -0.78, "RPBE": -1.09, "BEEF-vdW": -1.11, "r²SCAN+rVV10": -0.93, "range": "0.33 eV, 34% of their mean size", "signs": "agree"}, "in_rev-vdW-DF2": {"move_off_the_site_Å": 2.01, "height_over_the_clean_face's_outermost_atoms_Å": 0.15, "nearest_neighbours_Å": {"Si": [1.81, 1.83], "Ni": [1.98, 2.04]}, "bader_charge_e": -1.82, "largest_move_of_a_film_atom_Å": 0.82, "it_and_its_neighbours_Å": "C 0.00 0.00 0.15; Si -1.71 0.42 -0.30; Si 1.21 1.32 -0.24; Ni -0.75 -1.81 -0.19; Ni 0.24 -0.27 -1.86"}}, {"site_under_the_outermost_atoms_Å": 0.3, "the_guest_lies": "in the site", "formation_energy_eV": {"rev-vdW-DF2": 3.57, "RPBE": 3.86, "BEEF-vdW": 3.66, "r²SCAN+rVV10": 3.81, "range": "0.29 eV, 8% of their mean size", "signs": "agree"}, "energy_over_that_at_4.9_Å_eV": {"rev-vdW-DF2": -0.65, "RPBE": -0.77, "BEEF-vdW": -0.74, "r²SCAN+rVV10": -0.7, "range": "0.12 eV, 17% of their mean size", "signs": "agree"}, "in_rev-vdW-DF2": {"move_off_the_site_Å": 0.48, "height_over_the_clean_face's_outermost_atoms_Å": -0.64, "nearest_neighbours_Å": {"Ni": [1.87, 1.88, 1.9, 2.0]}, "bader_charge_e": -0.6, "largest_move_of_a_film_atom_Å": 0.66, "it_and_its_neighbours_Å": "C 0.00 0.00 -0.64; Ni -0.20 1.86 -0.59; Ni 1.81 0.42 -0.36; Ni -0.85 -1.62 -1.16; Ni -0.03 0.32 -2.61"}}, {"site_under_the_outermost_atoms_Å": 2.5, "the_guest_lies": "in the site", "formation_energy_eV": {"rev-vdW-DF2": 4.04, "RPBE": 4.47, "BEEF-vdW": 4.21, "r²SCAN+rVV10": 4.34, "range": "0.43 eV, 10% of their mean size", "signs": "agree"}, "energy_over_that_at_4.9_Å_eV": {"rev-vdW-DF2": -0.17, "RPBE": -0.17, "BEEF-vdW": -0.19, "r²SCAN+rVV10": -0.16, "range": "0.03 eV, 17% of their mean size", "signs": "agree"}, "in_rev-vdW-DF2": {"move_off_the_site_Å": 0.33, "height_over_the_clean_face's_outermost_atoms_Å": -2.68, "nearest_neighbours_Å": {"Ni": [1.9, 1.99, 2.0, 2.06, 2.09, 2.21]}, "bader_charge_e": -0.71, "largest_move_of_a_film_atom_Å": 0.56, "it_and_its_neighbours_Å": "C 0.00 0.00 -2.68; Ni -0.41 -0.06 -0.82; Ni -0.60 1.31 -4.06; Ni 1.53 -0.09 -3.96; Ni 1.30 1.43 -1.96; Ni 0.61 -1.99 -2.64; Ni -2.21 -0.05 -2.64"}}, {"site_under_the_outermost_atoms_Å": 4.9, "the_guest_lies": "in the site", "formation_energy_eV": {"rev-vdW-DF2": 4.21, "RPBE": 4.63, "BEEF-vdW": 4.4, "r²SCAN+rVV10": 4.51, "range": "0.42 eV, 9% of their mean size", "signs": "agree"}, "in_rev-vdW-DF2": {"move_off_the_site_Å": 0.26, "height_over_the_clean_face's_outermost_atoms_Å": -5.09, "nearest_neighbours_Å": {"Ni": [1.95, 2.01, 2.08, 2.11, 2.15]}, "bader_charge_e": -0.68, "largest_move_of_a_film_atom_Å": 0.47, "it_and_its_neighbours_Å": "C 0.00 0.00 -5.09; Ni 1.49 -0.08 -6.35; Ni -0.31 0.07 -3.10; Ni -0.63 1.27 -6.61; Ni -2.11 -0.06 -5.08; Ni 1.40 1.43 -4.30"}}], "doubts": ["Some of these results are doubtful; see the notes after them."], "notes_on_the_results": {"doubts": ["The state at 2.5 Å isn't the lowest that was found. A structure with one of the film's atoms moved by over 1.5 Å lies 0.13 eV lower, in rev-vdW-DF2 on the structures' mesh, and such structures weren't sought for themselves."]}, "run_times": ["rev-vdW-DF2 single points on a crystal at several volumes in VASP, 2 runs (2 to 8 atoms): 395 to 1,259 s each on 16 vCPUs (AMD EPYC).", "RPBE single points on a crystal at several volumes in VASP, 2 runs (2 to 8 atoms): 23 to 200 s each on 16 vCPUs (AMD EPYC).", "BEEF-vdW single points on a crystal at several volumes in VASP, 2 runs (2 to 8 atoms): 395 to 592 s each on 16 vCPUs (AMD EPYC).", "r²SCAN+rVV10 single points on a crystal at several volumes in VASP, 2 runs (2 to 8 atoms): 367 to 719 s each on 16 vCPUs (AMD EPYC).", "a search with the learned potential PET-MAD, 5 runs (76 atoms): 60 to 122 s each on 16 vCPUs (AMD EPYC).", "rev-vdW-DF2 relaxation of a slab in VASP, with the learned potential PET-MAD choosing the steps, 9 runs (76 atoms): 514 to 1,312 s each on 16 vCPUs (AMD EPYC, Intel Xeon).", "rev-vdW-DF2 single point on a slab in VASP, with Bader's charges by critic2, 6 runs (76 atoms): 728 to 1,031 s each on 16 vCPUs (AMD EPYC).", "RPBE, BEEF-vdW and r²SCAN+rVV10 single points on a slab in VASP, 5 runs (76 atoms): 3,159 to 5,140 s each on 16 vCPUs (AMD EPYC).", "rev-vdW-DF2 test for spin in VASP, 5 runs (76 atoms): 1,893 to 5,237 s each on 16 vCPUs (AMD EPYC).", "rev-vdW-DF2 relaxation of a molecule, and its single points in four functionals, in VASP, 2 runs (2 to 5 atoms): 132 to 153 s each on 16 vCPUs (AMD EPYC)."]}